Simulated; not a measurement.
{"formula": "VRh2Al3", "space_group": "P4/mmm", "property": "optical response and colour of a metal", "method": {"name": "r²SCAN", "program": "dft", "known_error": "In our tests on 21 metals, its reflectance near 633 nm missed the measured one by 4 percentage points in the median, but by 19 to 28 in copper, TiN and AuAl₂, and in an earlier test by 38 in VN."}, "notes": ["The spectrum is that of independent particles, without local fields or spin–orbit coupling. The free electrons' damping isn't calculated, but taken as 0.1 eV. The transitions between bands are smeared by 0.1 eV, and their lifetimes, which would smooth peaks and dips, are left out.", "A reflectance is a flat surface's at normal incidence, and the colour is that of its mirror reflection in daylight. They and ε are means over polarisations. The film is free-standing and has that mean ε, and the sunlight is AM1.5G. The sphere is far smaller than the wavelength, and a value for a range is a mean over photon energy.", "These are the figures of the magnetic order that is given, and can change much with that order. The plasma energy and colour can be far off if the moments are false.", "The lowest plasmon is taken as the first energy at which ε₁ rises through zero with an ε₂ under 2, or under 5 if that zero is sharp. The strongest peak of energy loss can lie far higher. Over 8 eV ε₁ often grazes zero, so the plasmon can be many eV wide, and another zero could have counted. Its energy hasn't been tested against measurement."], "caution": "The crystal's structure or ground state is in some doubt; see the notes after the results.", "structure": {"cell": {"a": 2.977, "c": 9.275}, "sites": [["V", "1a", 0, 0, 0], ["Rh", "2g", 0, 0, 0.3385], ["Al", "1d", 0.5, 0.5, 0.5], ["Al", "2h", 0.5, 0.5, 0.1792]], "relaxed_in": "r²SCAN", "starting_structure": "a calculated one from the Alexandria database"}, "values": {"unscreened_plasma_energy_of_free_electrons_eV": 3.13, "least_unscreened_plasma_energy_over_polarisations_eV": 2.44, "polarisation_of_plasmon_and_onset": "across c", "lowest_plasmon_eV": 19.41, "interband_onset_eV": null, "reflectance_percent": {"450 nm": 46, "550 nm": 52, "633 nm": 52, "650 nm": 51}, "permittivity_at_633_nm": {"ε1": 4.2, "ε2": 21}, "interband_ε2": {"0.5 eV": 32, "0.75 eV": 29, "1 eV": 21, "1.25 eV": 22, "1.5 eV": 25, "2 eV": 21, "3 eV": 14, "5 eV": 6.2}, "colour_CIELAB": {"L*": 77, "a*": 0, "b*": 5, "C*": 5}, "sunlight_absorbed_by_an_opaque_piece_percent": 48, "daylight_through_a_10_nm_film_percent": 24, "width_of_hyperbolic_range_eV": 0.0, "absorption_of_a_small_sphere_in_water_um2_per_um3": {"400 to 700 nm": 15, "700 to 1350 nm": 5.1}, "mean_interband_ε2_from_800_to_2500_nm": 25}, "ground_state": {"method": "r²SCAN", "program": "dft", "energy_above_hull_meV_per_atom": 53, "magnetic_order": "antiferromagnetic"}, "notes_on_the_results": {"notes": ["The free electrons' plasma energy is 3.13 eV (3.4 across c and 2.4 along c). The plasmon is given for light polarised across c, where the crystal conducts best. That polarisation's ε₁ first rises through zero at 0.94 eV, but with an ε₂ of 24 that is too damped to count as a plasmon. The lowest zero that is sharp, or has little loss, is the plasmon at 19.41 eV.", "For light polarised across c, the ε₂ of the transitions between bands is already over 1 at 0.3 eV, the lowest energy that is looked at, so no onset is given. A clear window, in which it stays under 1 just above the plasmon, is looked for only where the plasmon lies under 5 eV.", "At 633 nm, depending on the polarisation, it reflects 53% across c and 50% along c, a contrast of 3 points.", "Between 0.5 and 5 eV, a small sphere of it in water absorbs with its most prominent peak at 4.88 eV, where its cross-section for each volume is 57 μm² per μm³ and ε is −0.62 + 5.1i for the polarisation that absorbs most. The sphere's plasmon needs ε₁ near −3.5 and a small ε₂.", "From 4.07 eV to 4.99 eV, ε₁ is negative for one polarisation and positive for another, and that is the widest of several such stretches. But to count as hyperbolic it has to be larger in size than ε₂ in both, and no such range is 0.05 eV wide. Within that stretch it comes nearest at 4.64 eV, where ε is 2.7 + 6.9i across c and −2.2 + 6.7i along c.", "The remaining notes are on the crystal's structure and ground state.", "Only some starts reach its moments, and DFT often gives such a metal moments that the real one lacks, so this one's may not be real."]}, "run_times": {"this_property": ["r²SCAN single point with independent-particle optics (12 atoms, 576 k-points, 139 bands, k·p interpolation between the k-points, spin-polarised): 73 s on 16 vCPUs (AMD EPYC)."]}}